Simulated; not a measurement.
{"formula": "Nb4GeC2As", "space_group": "P-6m2", "property": "optical response and colour of a metal", "method": {"name": "r²SCAN", "program": "dft", "known_error": "In our tests on 21 metals, its reflectance near 633 nm missed the measured one by 4 percentage points in the median, but by 19 to 28 in copper, TiN and AuAl₂, and in an earlier test by 38 in VN."}, "notes": ["The spectrum is that of independent particles, without local fields or spin–orbit coupling. The free electrons' damping isn't calculated, but taken as 0.1 eV. The transitions between bands are smeared by 0.1 eV, and their lifetimes, which would smooth peaks and dips, are left out.", "A reflectance is a flat surface's at normal incidence, and the colour is that of its mirror reflection in daylight. They and ε are means over polarisations. The film is free-standing and has that mean ε, and the sunlight is AM1.5G. The sphere is far smaller than the wavelength, and a value for a range is a mean over photon energy.", "The lowest plasmon is taken as the first energy at which ε₁ rises through zero with an ε₂ under 2, or under 5 if that zero is sharp. The strongest peak of energy loss can lie far higher. Over 8 eV ε₁ often grazes zero, so the plasmon can be many eV wide, and another zero could have counted. Its energy hasn't been tested against measurement."], "structure": {"cell": {"a": 3.312, "c": 12.1}, "sites": [["Nb", "2g", 0, 0, 0.347], ["Nb", "2h", "1/3", "2/3", 0.1586], ["Ge", "1a", 0, 0, 0], ["C", "2i", "2/3", "1/3", 0.2517], ["As", "1d", "1/3", "2/3", 0.5]], "relaxed_in": "r²SCAN", "starting_structure": "a calculated one from the Open Quantum Materials Database"}, "values": {"unscreened_plasma_energy_of_free_electrons_eV": 4.29, "least_unscreened_plasma_energy_over_polarisations_eV": 4.09, "polarisation_of_plasmon_and_onset": "along c", "lowest_plasmon_eV": 20.61, "interband_onset_eV": null, "reflectance_percent": {"450 nm": 49, "550 nm": 52, "633 nm": 53, "650 nm": 55}, "permittivity_at_633_nm": {"ε1": -1.1, "ε2": 18}, "interband_ε2": {"0.5 eV": 43, "0.75 eV": 29, "1 eV": 37, "1.25 eV": 36, "1.5 eV": 32, "2 eV": 18, "3 eV": 15, "5 eV": 11}, "plasmonic_quality_−ε1/ε2_at_633_nm": 0.06, "colour_CIELAB": {"L*": 77, "a*": -1, "b*": 2, "C*": 2}, "sunlight_absorbed_by_an_opaque_piece_percent": 43, "daylight_through_a_10_nm_film_percent": 24, "width_of_hyperbolic_range_eV": 0.0, "absorption_of_a_small_sphere_in_water_um2_per_um3": {"400 to 700 nm": 13, "700 to 1350 nm": 4.0}, "mean_interband_ε2_from_800_to_2500_nm": 35}, "ground_state": {"method": "r²SCAN", "program": "dft", "energy_above_hull_meV_per_atom": 3, "magnetic_order": "none"}, "notes_on_the_results": {"notes": ["The free electrons' plasma energy is 4.29 eV (4.1 across c and 4.7 along c). The plasmon is given for light polarised along c, where the crystal conducts best. That polarisation's ε₁ first rises through zero at 0.81 eV, but with an ε₂ of 44 that is too damped to count as a plasmon. The lowest zero that is sharp, or has little loss, is the plasmon at 20.61 eV.", "Up to 8 eV, the mean ε₂ of the transitions between bands has a local peak of 40 at 1.1 eV. For light polarised along c, the ε₂ of the transitions between bands is already over 1 at 0.3 eV, the lowest energy that is looked at, so no onset is given. A clear window, in which it stays under 1 just above the plasmon, is looked for only where the plasmon lies under 5 eV.", "At 633 nm, by axis, ε is 2.8 + 16i across c and −8.9 + 23i along c. Depending on the polarisation, it reflects 47% across c and 64% along c, a contrast of 17 points.", "The absorption of a small sphere of it in water has no strong, clear peak between 0.5 and 5 eV, but rises to 45 μm² per μm³ by 5 eV. The sphere's plasmon needs ε₁ near −3.5 and a small ε₂.", "From 4.05 eV to 6.17 eV, ε₁ is negative for one polarisation and positive for another, and that is the widest of several such stretches. But to count as hyperbolic it has to be larger in size than ε₂ in both, and no such range is 0.05 eV wide. Within that stretch it comes nearest at 5.44 eV, where ε is −2.0 + 10i across c and 2.2 + 10i along c."]}, "run_times": {"this_property": ["r²SCAN single point with independent-particle optics (8 atoms, 676 k-points, 102 bands, k·p interpolation between the k-points): 77 s on 4 vCPUs (AMD EPYC)."]}}